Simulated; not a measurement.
{"formula": "KLi4NbO5", "space_group": "P-1", "property": "point defect", "of": {"defect": "O vacancy", "site": ["O", "2i", 0.424, 0.7125, 0.869]}, "method": {"name": "DD-RSH-CAM supercell at one k-point, with the atoms held where r²SCAN left them after a search in PBEsol, and corrected for its size", "program": "VASP 6.6.1, with our DFT code for the band gap and the permittivities, and pydefect 0.10.1 for the correction", "known_error": "Seven anion vacancies' levels were 0.2 eV from measured ones on average."}, "notes": ["The remaining notes are on the crystal's structure and ground state.", "In a wide-gap oxide of Ti, V, Nb, Ta, Mo or W, the gap in r²SCAN is typically 0 to 15% below the measured edge of absorption, by our tests."], "caution": "Some of these results are doubtful; see the notes after them.", "structure": {"cell": {"a": 5.774, "b": 5.886, "c": 8.212, "alpha": 88.22, "beta": 79.08, "gamma": 60.74}, "sites": [["K", "2i", 0.1139, 0.237, 0.0829], ["Li", "2i", 0.0952, 0.6107, 0.4159], ["Li", "2i", 0.1603, -0.0018, 0.3788], ["Li", "2i", 0.3859, 0.6637, 0.1142], ["Li", "2i", 0.4079, 0.3956, 0.602], ["Nb", "2i", 0.3558, 0.9396, 0.6988], ["O", "2i", 0.0221, 0.8158, 0.2257], ["O", "2i", 0.2408, 0.7562, 0.553], ["O", "2i", 0.2799, 0.2351, 0.4659], ["O", "2i", 0.424, 0.7125, 0.869], ["O", "2i", 0.474, 0.1649, 0.7785]], "relaxed_in": "r²SCAN", "starting_structure": "a calculated one from the Materials Project"}, "values": {"host_band_gap_eV": 7.6, "stable_charges": [2, 1, 0, -1], "transition_levels": [{"charges": "+2/+1", "above_valence_band_eV": 4.53, "below_conduction_band_eV": 3.08}, {"charges": "+1/0", "above_valence_band_eV": 4.76, "below_conduction_band_eV": 2.85}, {"charges": "0/-1", "above_valence_band_eV": 6.03, "below_conduction_band_eV": 1.58}]}, "ground_state": {"method": "r²SCAN", "program": "our DFT code", "energy_above_hull_meV_per_atom": 0, "magnetic_order": "none"}, "notes_on_the_results": {"notes": ["Charges from +2 to −2 were calculated, in a supercell of 88 atoms whose images lie 10.3 Å apart. There, at one mean-value k-point, away from Γ, VASP relaxed twelve defect structures with PBEsol, and then, with r²SCAN, the best at each charge that the defect held. A relaxation stops, often at its first step in the second functional, once it is predicted to gain under 4 meV more in the first or 8 meV in the second, and that gain is counted. One that runs out of steps may have up to 50 meV left. The size correction (after Kumagai and Oba) uses a static permittivity of 9.7 to 13.5 by axis. Of three sites it is on the one that is lowest at a charge of +2, by 0.06 and 0.16 eV in PBEsol. Its other charges were started only there, and on another site its levels may differ. Of the five sites that O has, only three were calculated.", "VASP then ran DD-RSH-CAM on five of the defect's structures and on the perfect cell, with the atoms held. Those are the states that were stable in r²SCAN or might become so, and the hybrid hasn't tested any other charge. The valence-band top is the perfect cell's highest level, moved by r²SCAN's step from its k-point to the true top, and the gap of 7.6 eV is DD-RSH-CAM's by our DFT code. DD-RSH-CAM's share of exact exchange falls from 100% at short range to 31% at long range, which is the inverse of the crystal's electronic permittivity, and is half way between at 0.3 Å. Where a band edge is made of d levels whose shell isn't full, DD-RSH-CAM's gap can be far too wide: by 1 to 3 eV in the monoxides from MnO to NiO (Liu et al., 2020, J. Phys.: Condens. Matter 32, 015502). In our tests it is 0.7 eV too wide in TiO₂, whose shell is empty, and in LiCoO₂, whose cobalt has no moment, it is 6.5 eV where HSE06 gives 4.2.", "As the Fermi level rises through the gap, the defect's charge goes from +2 to +1, then 0, then −1. (+2/+1) lies 4.53 eV above the valence-band top and 3.08 eV below the conduction-band bottom. (+1/0) lies 4.76 eV above the valence-band top and 2.85 eV below the conduction-band bottom. (0/−1) lies 6.03 eV above the valence-band top and 1.58 eV below the conduction-band bottom.", "Counting from the valence-band top, the study from r²SCAN's energies, in HSE06's gap of 5.6 eV, has (+2/+1) at 3.19 eV; (+1/0) at 3.50 eV; (0/−1) at 4.86 eV. That puts (+2/+1) 2.41 eV, (+1/0) 2.09 eV and (0/−1) 0.74 eV below HSE06's conduction-band bottom.", "At a charge of +2, its nearest Nb (at first 1.86 Å away) moves about 0.55 Å outwards, and its 2 nearest Li (at first 1.95 to 2.01 Å away) move about 0.3 Å outwards. At a charge of +1, with one unpaired electron and 60% of the atoms' spin on one Nb, its nearest Nb (at first 1.86 Å away) moves about 0.3 Å outwards, and its 2 nearest Li (at first 1.95 to 2.01 Å away) move about 0.15 Å outwards. At a charge of 0, its nearest Nb (at first 1.86 Å away) moves about 0.05 Å inwards, and its 2 nearest Li (at first 1.95 to 2.01 Å away) move about 0.05 Å outwards. At a charge of −1, with one unpaired electron and 83% of the atoms' spin on one Nb, its nearest Nb (at first 1.86 Å away) moves about 0.05 Å inwards, and its 2 nearest Li (at first 1.95 to 2.01 Å away) move by under 0.05 Å on average.", "At a charge of +2, DD-RSH-CAM leaves a force of 1.3 eV/Å, net of any in the perfect cell, on an atom, so that state might gain up to some tenths of an eV by relaxing.", "The charge +1 is stable by only 0.11 eV, which is within this method's error, so it may not be stable at all. In the study in r²SCAN, the last electron at a charge of −1 is bound hardly more deeply, if at all, than one that traps itself in the perfect crystal, which gains 0.87 eV with its self-interaction avoided. So it may belong or pass to the host, and that charge may not be stable."]}, "run_times": {"this_property": ["Our DFT code, r²SCAN DFPT permittivity and Born charges with their ground state (22 atoms, 48 k-points, further k-points of its own for the field's response): 16 s on 16 vCPUs (AMD EPYC).", "Our DFT code, RPA@r²SCAN dielectric matrix at one q-point with its ground state (22 atoms, 4 k-points, 995 empty bands, 150 eV screening cutoff): 30 s on 16 vCPUs (AMD EPYC).", "Our DFT code, DD-RSH-CAM single point (22 atoms, 24 k-points): 67 s on 16 vCPUs (AMD EPYC).", "Our DFT code, DD-RSH-CAM's screened stand-in single point with band energies (22 atoms, 24 k-points, bands at 5 k-points): 1.8 min on 16 vCPUs (AMD EPYC).", "Our DFT code, r²SCAN single point (22 atoms, 48 k-points): 10 s on 4 vCPUs (AMD EPYC).", "Our DFT code, HSE06 single point with band energies (22 atoms, 24 k-points, bands at 5 k-points): 2.1 min on 16 vCPUs (AMD EPYC).", "Our DFT code, r²SCAN single point with band energies (22 atoms, 75 k-points, bands at 4 k-points): 7 s on 16 vCPUs (AMD EPYC).", "Our DFT code, r²SCAN DFPT Γ-point phonons, permittivity and Born charges with their ground state (22 atoms, 48 k-points, further k-points of its own for the field's response): 42 s on 16 vCPUs (AMD EPYC).", "pydefect, finite-size charge corrections, 18 runs: 2 to 3 s each on 4 vCPUs (AMD EPYC), summing to 42 s.", "Its runs, timed or not, include those on the perfect crystal, and the semilocal search for the defect's structures."]}}